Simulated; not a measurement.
{"formula": "KAu(NO3)4", "space_group": "P2_1/c", "property": "orbital make-up of the electronic states", "method": {"name": "r²SCAN, with Löwdin's projections of the states", "program": "our DFT code", "known_error": "In our tests on 61 crystals, our DFT code and VASP agreed within 0.05 eV on a centre and 1 point on a share nine times in ten, but another choice of orbitals often changes a share by 10 to 60% of itself, and typically moves a centre by 0.1 eV, or by 0.3 for an early metal's d and 0.7 for a metal's p."}, "notes": ["Our DFT code projects the states on free atoms' orbitals, made orthogonal by Löwdin's method, and our own script averages over energy, so counts and shares are approximate.", "A shell's centre is the mean energy of the middle 80% of its filled states, over all its element's atoms, and its marks are the means around their 10% and 90% points. Its count includes its share of the bonds, so a formally empty shell has one too.", "What a shell has below the lowest energy that is counted, as in the 2s bands of N, O and F, is left out, so its count can be short.", "Energies are from the valence-band top, and states are counted down to −12 eV, or −17 for K 3p. A shell may have gaps between its marks, so its centre is a mean and needn't be a level. Weight in a distant band can pull a mark far out, and the centre too.", "The shares of the highest filled and the lowest empty state are means over any states that are degenerate with them. Those within 0.3 eV can differ, since a flatter band nearby can outweigh that state.", "The rest of the states lies in shells that aren't named, such as most elements' outer s, or in no orbital, as between the atoms. Most metals' empty p shells aren't projected on, so their neighbours' counts and shares take in part of that weight.", "These states are calculated without spin–orbit coupling, which would split Au 5d.", "The remaining notes are on the crystal's structure and ground state.", "In our tests on compounds of Rh, Ir, Pd, Pt or Au with oxygen or a halogen, the gap in r²SCAN was typically 30 to 50% narrower than HSE06's, which may itself be too wide."], "structure": {"cell": {"a": 8.496, "b": 7.068, "c": 10.087, "beta": 120.51}, "sites": [["K", "2a", 0, 0, 0], ["Au", "2d", 0.5, 0, 0.5], ["N", "4e", 0.198, 0.246, 0.336], ["N", "4e", 0.3329, 0.6078, 0.1723], ["O", "4e", 0.0669, 0.1898, 0.7213], ["O", "4e", 0.2331, 0.706, 0.1975], ["O", "4e", 0.2546, 0.2051, 0.9685], ["O", "4e", 0.2851, 0.1064, 0.309], ["O", "4e", 0.3282, 0.6508, 0.0401], ["O", "4e", 0.4304, 0.0199, 0.7519]], "relaxed_in": "r²SCAN", "starting_structure": "a calculated one from the Materials Project"}, "values": {"filled_shells": {"K 3p": {"electrons_per_atom": 6.0, "centre_eV": -10.85, "lower_mark_eV": -11.0, "upper_mark_eV": -10.5}, "Au 5d": {"electrons_per_atom": 8.9, "centre_eV": -3.26, "lower_mark_eV": -6.6, "upper_mark_eV": -1.0}, "N 2p": {"electrons_per_atom": 1.8, "centre_eV": -7.64, "lower_mark_eV": -8.6, "upper_mark_eV": -6.6}, "O 2p": {"electrons_per_atom": 4.4, "centre_eV": -3.19, "lower_mark_eV": -8.3, "upper_mark_eV": -0.5}}, "shares_within_0.3_eV_of_the_valence_band_top_percent": {"O 2p": 91, "Au 5d": 6, "the rest": 3}, "shares_within_0.3_eV_of_the_conduction_band_bottom_percent": {"O 2p": 54, "Au 5d": 40, "N 2p": 1, "the rest": 5}, "shares_of_the_highest_filled_state_percent": {"O 2p": 84, "Au 5d": 12, "the rest": 4}, "shares_of_the_lowest_empty_state_percent": {"O 2p": 53, "Au 5d": 40, "N 2p": 1, "the rest": 6}}, "ground_state": {"method": "r²SCAN", "program": "our DFT code", "energy_above_hull_meV_per_atom": 0, "magnetic_order": "none"}, "notes_on_the_results": {"notes": ["The highest energy at which K 3p holds most of the states is −10.78 eV, with no empty range between that and the next filled states."]}, "run_times": {"this_property": ["Our DFT code, r²SCAN single point with density of states (36 atoms, 48 k-points, 392-point k-mesh for the density of states): 70 s on 16 vCPUs (AMD EPYC)."]}}